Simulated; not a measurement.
{"formula": "TiGeVO6", "space_group": "P4_2nm", "property": "magnetic ground state among collinear orders", "method": {"name": "r²SCAN+U (U = 1.4 eV on Ti and 1 eV on V)", "program": "dft", "known_error": "On oxides and halides with a U in our tests, it told rightly whether a magnet has a net moment or is an antiferromagnet in 158 of 184, missed measured ordered moments by 0.3 μB on average, and gave an order to 10 of 11 that really have none. Its competing phases and elements may have used one too. Put on one zero, their energies agreed within 0.13 meV per atom in nine of ten, but about one magnetic run in fifty ended in another state."}, "notes": ["The moments are spins alone, and a site's is that within a sphere whose radius is about 0.4 of its atom's shortest bond.", "A U can give moments to a compound with one d electron that really has none, as it does the metal SrVO₃, and VO₂, whose ions really pair."], "caution": "Some of these results are doubtful; see the notes after them.", "values": {"magnetic_order": "antiferromagnetic", "kind_of_order_is_decided_in_this_method": true, "net_moment_μB_per_formula_unit": 0.0, "site_moments_μB": {"V": [0.81, -0.81]}, "list_of_orders": [{"order": "spins opposed in all of the V–V pairs at 4.49 Å and half at 5.43 Å", "energy_meV_per_magnetic_atom": -5.4}, {"order": "the ground state's order (spins opposed in none of the V–V pairs at 4.49 Å and all at 5.43 Å)", "energy_meV_per_magnetic_atom": -5.4}, {"order": "spins opposed in none of the V–V pairs at 4.49 Å and half at 5.43 Å", "energy_meV_per_magnetic_atom": -2.9}, {"order": "spins opposed in half of the V–V pairs at 4.49 Å and half at 5.43 Å", "energy_meV_per_magnetic_atom": -2.8}, {"order": "parallel spins", "energy_meV_per_magnetic_atom": 0}]}, "structure": {"cell": {"a": 4.486, "c": 8.824}, "sites": [["Ti", "2a", 0, 0, 0], ["Ge", "2a", 0, 0, 0.3387], ["V", "2a", 0, 0, 0.6708], ["O", "4c", 0.1911, 0.1911, 0.5029], ["O", "4c", 0.1986, 0.1986, 0.1783], ["O", "4c", 0.2018, 0.2018, 0.8404]], "relaxed_in": "r²SCAN+U (U = 1.4 eV on Ti and 1 eV on V)", "starting_structure": "a calculated one from the Alexandria database"}, "ground_state": {"method": "r²SCAN+U", "program": "dft", "energy_above_hull_meV_per_atom": 15}, "notes_on_the_results": {"notes": ["By their coarse meshes of k-points, the list's energies can be several meV off.", "Spins are parallel out to 4.49 Å, and opposed in all of the V–V pairs at 5.43 Å and in none at 6.34 Å. The spins form alternating (001) layers, 4.4 Å apart.", "This is the lowest state found from eight collinear starts. The list's distances and energies, per V, are from rougher runs with fewer k-points, on the structure relaxed from parallel spins. With the full k-points, and relaxed only where that promised a gain, this state lies 5.4 meV per V below parallel spins. Relaxing this order promised next to no gain, so its structure is the one to which the parallel start relaxed. The list leaves out further states, from +0.1 up.", "The electrons with a U may settle in several states, and this is the lowest that a search found in this cell."]}}